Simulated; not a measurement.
{"material": "amorphous SiO₂/largely crystalline HfO₂ with an oxide layer of 50% Ho and 50% Tl", "family": "dipole layers between amorphous silica and largely crystalline hafnia", "design": {"dopant": "Ho", "codopant": "Tl", "share": 50}, "added_cations_1e14_per_cm2": {"Ho": 3.63, "Tl": 3.63}, "method": "Learned potentials made this structure. NEP89 quenched the two films, and PET-MAD relaxed them, and then, with every mass set to 25 u, melted the middle of the stack at 5000 K, held it at 3200 K for 4.5 ps, cooled it to 1400 K in 9 ps and then to 100 K, and relaxed it. r²SCAN in our DFT code at 500 eV (PAW, Γ point, dipole correction) then relaxed it for up to 12 steps, towards 0.12 eV/Å. Atoms tagged 0 stayed where the potentials put them, and those tagged 2 moved as one body. The undoped stacks' and crystalline oxides' values were calculated beforehand in our DFT code, with the same PAW files. A threshold shift is the vacuum step of a blank, which is the same stack with a layer of HfO₂, less this stack's. The learned potential is poor for open 4f shells, so it melted Y in place of Ho, and only the DFT relaxation tells the two apart. There Ho is trivalent, with its 4f electrons held in the core, so their levels are left out of the gap.", "check_against_measurements": "This method missed its check: for six elements, differences between mean shifts were 0.32 V off, where 0.25 was allowed and predicting no change gives 0.44. That supports a large change's direction, and not its size. The other quantities are unchecked. No measured shift was compared for Ho. No measured shift was compared for Tl.", "limits": "There is no silicon channel, gate metal or fixed charge, and the layer was put at the interface by hand. The potentials have no explicit long-range electrostatics. PET-MAD's energies favour large dipoles more than r²SCAN's do, so it probably exaggerates differences between layers. The slab's free faces can set its gap. The melt's height is fixed by an assumed volume for each oxide, which the added thickness mostly repeats.", "note": "This is one small glass. Its step scatters from glass to glass by 0.6 to 1.2 V, depending on the layer, so only the mean of many is a prediction. A state's shares are as our DFT code divides it among the atoms, and another division would give other shares.", "caution": "Some of these results are doubtful; see the notes after them.", "zero_of_the_shifts": "The blank only adds HfO₂ to HfO₂, which should shift nothing, yet its vacuum step lies 0.26 ± 0.05 V from that of the stack with no layer, for an unknown cause. So the zero of these shifts is unsure by about that much, and those from the blank were mostly more negative than the measured ones.", "threshold_shift_of_all_cells_V": {"mean": -0.807, "standard_error": 0.076, "cells": 126, "mean_from_the_stack_with_no_layer": -0.536}, "r2SCAN": {"vacuum_step_hafnia_less_silica_eV": -1.243, "slab_gap_eV": 3.587, "highest_filled_state_shares": {"O": 0.59, "Si": 0.0, "Hf": 0.02, "Ho": 0.03, "Tl": 0.36}, "lowest_empty_state_shares": {"O": 0.4, "Si": 0.02, "Hf": 0.12, "Ho": 0.03, "Tl": 0.44}, "threshold_shift_V": 0.217, "largest_force_left_eV_per_angstrom": 0.205, "dopants": {"Ho": {"effective_coordination_number": 4.85, "oxygen_bond_angstrom": 2.193, "share_of_its_oxygens_on_Si": 0.24, "share_of_its_oxygens_on_Hf": 0.71}, "Tl": {"effective_coordination_number": 4.88, "oxygen_bond_angstrom": 2.76, "share_of_its_oxygens_on_Si": 0.45, "share_of_its_oxygens_on_Hf": 0.5}}, "Si_O_Si_bridges": 47, "oxygens_on_one_Si": 3, "O_O_bonds": 0}, "structure_from_the_learned_potentials": {"cell_angstrom": [10.5, 10.5, 29.0], "elements": "O Si O Si O O O O O O Si O Si O O O O Si O Si O O O Si O O Si O O O O Si Si Si O O Si O Si O O O O O O O Si Si Si O Si O Si Si O Si O O O O Si O Si Si O O O O O O Si O O Hf O O O O O O O Hf O O Hf O O Hf Hf Hf Hf O O O O O Hf O O O O O Hf O Hf Hf Hf O Hf O Hf Hf O O O Hf O Hf Hf O O O O Hf O O O O O O Hf O O Hf O O Hf O O Hf Hf O O O O O O Ho Tl O Ho O Tl O O Tl Ho Tl O Ho", "tags": "1000110001011011010110111001100111110001110011100010011110000100000001001121121222111222111222112121122121211221121121122122122221122211211222111111111111111111", "positions_angstrom": [[1.09, 2.97, 10.404], [8.499, 0.38, 6.452], [6.005, 5.307, 8.045], [9.253, 5.872, 6.987], [7.407, 4.736, 12.53], [7.05, 3.859, 9.908], [2.183, 1.842, 8.233], [8.112, 10.235, 7.895], [0.698, 2.908, 6.313], [6.816, 8.692, 9.123], [9.8, 2.844, 7.16], [7.314, 6.431, 10.346], [0.971, 1.773, 9.321], [5.594, 0.103, 7.426], [9.201, 1.81, 14.753], [10.481, 9.368, 12.243], [1.512, 9.627, 7.902], [3.582, 6.068, 12.512], [10.091, 1.973, 8.496], [8.02, 7.585, 9.394], [5.131, 2.317, 11.658], [7.318, 10.379, 5.44], [6.489, 0.842, 9.864], [4.103, 3.755, 11.521], [6.77, 0.36, 12.525], [7.854, 5.862, 6.155], [1.434, 7.113, 6.138], [9.549, 6.767, 12.677], [2.898, 8.527, 9.835], [1.994, 0.681, 5.872], [9.397, 4.352, 7.526], [10.115, 7.915, 11.593], [1.052, 0.035, 11.776], [1.321, 2.956, 12.006], [0.739, 6.798, 11.093], [4.113, 7.574, 11.932], [5.011, 2.874, 6.237], [5.503, 6.865, 5.937], [4.252, 7.87, 5.945], [2.918, 5.15, 11.374], [4.749, 10.045, 11.141], [0.945, 0.4, 10.202], [9.069, 6.907, 8.251], [4.816, 9.271, 5.229], [9.061, 8.319, 10.438], [4.462, 3.972, 9.901], [7.717, 4.912, 10.971], [2.5, 8.381, 8.293], [2.096, 2.129, 6.629], [8.59, 2.023, 6.43], [3.56, 8.963, 11.246], [5.71, 4.23, 5.656], [5.738, 3.947, 8.921], [10.377, 5.54, 11.808], [9.353, 4.878, 10.755], [5.764, 0.859, 11.362], [0.529, 4.271, 12.634], [1.685, 7.072, 7.758], [0.053, 6.23, 6.019], [9.991, 10.393, 6.146], [1.025, 9.971, 6.372], [2.441, 9.775, 12.119], [6.66, 10.376, 8.608], [6.28, 5.552, 6.444], [3.852, 8.416, 7.412], [5.303, 1.534, 5.355], [3.381, 3.003, 6.203], [5.571, 2.79, 7.782], [1.128, 8.597, 5.543], [0.799, 1.457, 12.566], [5.718, 0.02, 5.803], [2.946, 6.941, 5.452], [1.104, 0.188, 20.119], [8.128, 9.677, 17.994], [6.384, 9.264, 21.951], [6.404, 3.004, 18.007], [1.26, 7.819, 19.759], [6.382, 4.017, 21.952], [8.081, 4.406, 16.098], [8.134, 3.691, 23.763], [8.134, 8.942, 23.764], [4.632, 5.131, 22.246], [4.375, 7.888, 19.575], [6.356, 5.518, 18.145], [9.874, 1.51, 19.598], [9.883, 9.265, 21.948], [1.14, 1.249, 23.711], [8.132, 10.38, 22.238], [1.227, 4.096, 18.176], [2.92, 1.464, 19.56], [8.022, 4.255, 18.324], [9.886, 1.29, 21.757], [4.634, 1.249, 23.71], [2.88, 4.018, 21.953], [9.717, 2.869, 17.732], [1.002, 4.136, 16.131], [4.634, 10.379, 22.239], [6.318, 0.321, 17.966], [1.131, 3.689, 23.771], [2.972, 6.415, 13.933], [8.123, 9.731, 16.01], [6.383, 6.541, 21.761], [2.882, 7.795, 23.342], [9.902, 0.273, 17.992], [2.882, 2.542, 23.338], [4.678, 4.119, 18.127], [9.883, 2.544, 23.339], [3.021, 0.006, 18.132], [9.709, 3.357, 15.821], [1.128, 8.942, 23.765], [1.133, 5.13, 22.245], [10.022, 6.666, 19.645], [9.436, 8.164, 18.489], [2.885, 1.295, 21.751], [8.135, 0.188, 19.998], [2.841, 6.614, 19.732], [4.629, 3.689, 23.766], [6.197, 6.738, 19.671], [4.813, 9.417, 18.258], [9.886, 4.014, 21.952], [8.126, 1.252, 23.708], [1.156, 5.288, 20.085], [1.139, 6.502, 23.715], [1.132, 10.381, 22.237], [4.599, 5.35, 20.065], [2.888, 6.545, 21.758], [2.881, 9.269, 21.956], [9.882, 6.541, 21.761], [8.135, 6.501, 23.716], [4.64, 4.668, 16.133], [6.367, 1.595, 19.595], [6.381, 1.292, 21.752], [4.634, 8.939, 23.764], [6.384, 7.793, 23.343], [9.922, 5.351, 18.153], [8.108, 5.694, 20.034], [9.883, 7.797, 23.34], [4.62, 2.655, 19.751], [2.838, 5.503, 18.046], [6.381, 2.544, 23.336], [8.135, 5.131, 22.243], [4.633, 6.498, 23.72], [6.709, 8.37, 18.702], [4.707, 0.149, 20.112], [2.89, 2.887, 12.326], [5.954, 2.321, 14.826], [4.431, 8.299, 16.726], [7.292, 0.76, 14.595], [9.868, 6.966, 15.859], [8.182, 2.8, 19.796], [1.081, 9.33, 18.224], [1.439, 7.79, 16.72], [6.734, 8.058, 12.466], [1.094, 2.638, 19.593], [2.947, 2.902, 17.92], [3.429, 2.275, 15.275], [6.272, 4.32, 14.512], [0.103, 10.366, 15.193], [4.794, 4.848, 12.714], [3.194, 6.674, 16.054]]}, "structure_after_r2SCAN": {"cell_angstrom": [10.5, 10.5, 29.0], "elements": "O Si O Si O O O O O O Si O Si O O O O Si O Si O O O Si O O Si O O O O Si Si Si O O Si O Si O O O O O O O Si Si Si O Si O Si Si O Si O O O O Si O Si Si O O O O O O Si O O Hf O O O O O O O Hf O O Hf O O Hf Hf Hf Hf O O O O O Hf O O O O O Hf O Hf Hf Hf O Hf O Hf Hf O O O Hf O Hf Hf O O O O Hf O O O O O O Hf O O Hf O O Hf O O Hf Hf O O O O O O Ho Tl O Ho O Tl O O Tl Ho Tl O Ho", "tags": "1000110001011011010110111001100111110001110011100010011110000100000001001121121222111222111222112121122121211221121121122122122221122211211222111111111111111111", "positions_angstrom": [[1.116, 3.002, 10.353], [8.499, 0.38, 6.452], [6.005, 5.307, 8.045], [9.253, 5.872, 6.987], [7.559, 4.677, 12.353], [7.084, 3.821, 9.828], [2.183, 1.842, 8.233], [8.112, 10.235, 7.895], [0.698, 2.908, 6.313], [6.789, 8.704, 9.106], [9.8, 2.844, 7.16], [7.324, 6.419, 10.273], [0.974, 1.781, 9.302], [5.594, 0.103, 7.426], [9.136, 1.901, 14.406], [10.52, 9.364, 12.155], [1.512, 9.627, 7.902], [3.607, 6.162, 12.383], [10.091, 1.973, 8.496], [7.999, 7.602, 9.362], [5.127, 2.382, 11.596], [7.318, 10.379, 5.44], [6.534, 0.879, 9.844], [4.102, 3.826, 11.466], [6.681, 0.374, 12.51], [7.854, 5.862, 6.155], [1.434, 7.113, 6.138], [9.559, 6.753, 12.567], [2.862, 8.534, 9.836], [1.994, 0.681, 5.872], [9.397, 4.352, 7.526], [10.121, 7.926, 11.5], [1.092, 0.037, 11.727], [1.334, 2.983, 11.944], [0.75, 6.826, 10.983], [4.209, 7.639, 11.828], [5.011, 2.874, 6.237], [5.503, 6.865, 5.937], [4.252, 7.87, 5.945], [2.886, 5.211, 11.314], [4.714, 10.143, 11.005], [0.978, 0.407, 10.167], [9.069, 6.907, 8.251], [4.816, 9.271, 5.229], [9.038, 8.353, 10.396], [4.446, 4.019, 9.86], [7.792, 4.915, 10.804], [2.5, 8.381, 8.293], [2.096, 2.129, 6.629], [8.59, 2.023, 6.43], [3.593, 9.016, 11.189], [5.71, 4.23, 5.656], [5.738, 3.947, 8.921], [10.388, 5.556, 11.667], [9.426, 4.902, 10.56], [5.746, 0.918, 11.305], [0.455, 4.266, 12.57], [1.685, 7.072, 7.758], [0.053, 6.23, 6.019], [9.991, 10.393, 6.146], [1.025, 9.971, 6.372], [2.481, 9.798, 12.108], [6.66, 10.376, 8.608], [6.28, 5.552, 6.444], [3.852, 8.416, 7.412], [5.303, 1.534, 5.355], [3.381, 3.003, 6.203], [5.571, 2.79, 7.782], [1.128, 8.597, 5.543], [0.841, 1.48, 12.492], [5.718, 0.02, 5.803], [2.946, 6.941, 5.452], [1.472, 0.621, 19.403], [8.507, 9.947, 17.392], [6.715, 9.692, 21.202], [6.748, 3.386, 17.322], [1.471, 8.263, 19.361], [6.712, 4.445, 21.204], [8.401, 4.733, 15.433], [8.465, 4.119, 23.015], [8.465, 9.37, 23.016], [4.963, 5.56, 21.497], [4.691, 8.194, 18.573], [6.723, 5.902, 17.458], [10.176, 1.951, 18.865], [10.214, 9.693, 21.199], [1.471, 1.677, 22.962], [8.463, 10.808, 21.489], [1.584, 4.399, 17.386], [3.274, 1.838, 18.829], [8.373, 4.64, 17.628], [10.217, 1.719, 21.008], [4.965, 1.677, 22.962], [3.211, 4.446, 21.204], [9.939, 3.188, 17.052], [1.259, 4.212, 15.412], [4.965, 10.807, 21.49], [6.728, 0.711, 17.116], [1.462, 4.117, 23.022], [2.935, 6.598, 13.76], [8.42, 9.763, 15.442], [6.714, 6.969, 21.013], [3.213, 8.223, 22.594], [10.226, 0.625, 17.332], [3.213, 2.97, 22.589], [4.987, 4.489, 17.54], [10.214, 2.973, 22.59], [3.355, 0.348, 17.42], [9.914, 3.554, 15.094], [1.46, 9.37, 23.016], [1.464, 5.558, 21.497], [10.36, 7.001, 18.94], [9.877, 8.496, 17.732], [3.216, 1.723, 21.002], [8.446, 0.594, 19.277], [3.03, 7.084, 18.854], [4.96, 4.117, 23.018], [6.492, 7.108, 18.954], [5.178, 9.834, 17.463], [10.217, 4.442, 21.203], [8.457, 1.68, 22.96], [1.478, 5.683, 19.31], [1.47, 6.93, 22.966], [1.463, 10.809, 21.489], [4.893, 5.768, 19.329], [3.218, 6.973, 21.01], [3.212, 9.698, 21.207], [10.214, 6.969, 21.012], [8.466, 6.929, 22.968], [5.058, 5.264, 15.601], [6.724, 1.977, 18.855], [6.712, 1.72, 21.004], [4.965, 9.367, 23.016], [6.715, 8.221, 22.594], [10.291, 5.69, 17.395], [8.462, 6.085, 19.306], [10.214, 8.225, 22.592], [4.972, 3.043, 19.093], [3.208, 5.678, 17.349], [6.712, 2.972, 22.587], [8.466, 5.559, 21.495], [4.964, 6.926, 22.972], [7.041, 8.801, 18.132], [5.086, 0.538, 19.324], [2.897, 2.974, 12.288], [5.844, 2.467, 14.627], [5.069, 8.97, 15.718], [7.206, 0.881, 14.551], [10.79, 7.121, 15.247], [8.502, 3.206, 19.137], [1.407, 9.714, 17.758], [2.383, 7.942, 16.941], [6.79, 8.235, 12.686], [1.43, 3.014, 18.83], [3.346, 3.164, 17.184], [3.513, 1.891, 14.846], [6.442, 4.397, 14.205], [0.129, 10.514, 14.823], [4.833, 4.965, 12.565], [3.903, 7.113, 15.597]]}, "notes_on_the_results": {"known_limit": "Where our DFT code holds a lanthanide's 4f shell in the core, it uses pslibrary's PAW files with an added f projector. That projector was set by agreement with VASP, so a repeat in VASP isn't wholly independent. "}, "run_times": ["melt and quench of 2 cells with the learned potential PET-MAD, 64 runs (160 atoms): 2,707 to 10,926 s each on 4 vCPUs (AMD EPYC, Intel Xeon).", "r²SCAN relaxation in our DFT code, 126 runs (160 atoms): 123 to 1,698 s each on 16 vCPUs (AMD EPYC, Intel Xeon).", "HSE06 single point in our DFT code, 4 runs (160 atoms): 469 to 783 s each on 16 vCPUs (AMD EPYC, Intel Xeon)."]}